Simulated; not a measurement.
{"material": "I-42m Zr₃GeO₈(001) on Im-3m W(100)", "what": "A dielectric film's permittivity, and the inverse capacitance of its ideal interface, calculated in r²SCAN+rVV10", "check_against_measurements": "The interface capacitance from this method failed its check against measurements, so it is only an ideal, abrupt interface's and shouldn't be taken for a real device's. On six measured capacitors it did worse than guessing, being about 60 m²/F too low for two of amorphous Al₂O₃, for which sapphire stood in, and from 7 too low to 9 too high for the others. The permittivities were far better than guessing, but also missed the bars that were set beforehand: the static one through a few crystals with soft modes, and the electronic one narrowly.", "cell": {"method": "Both lattices are from r²SCAN+rVV10 in VASP, and the electrode is strained to fit the film. This is the pair's smallest fit, whose faces needn't be those that would grow. The learned potential PET-MAD, with D3's dispersion, relaxed 32 placings and chose the endings and how the two lie. r²SCAN+rVV10 in our DFT code then relaxed the stack to 0.01 eV/Å, within any symmetry that it nearly had, and with the electrode's last 3 Å held where that potential left it. The DFT runs have no spin. It wasn't searched for unstable modes, and nothing tests whether the two would react.", "film": {"bulk_lattice_lengths_A": [5.009, 5.009, 10.454], "atoms": 120, "thickness_between_outer_atoms_A": 25.8, "plane_at_the_interface_before_relaxing": "4 O"}, "electrode": {"bulk_lattice_lengths_A": [3.159, 3.159, 3.159], "atoms": 35, "thickness_between_outer_atoms_A": 9.4, "plane_at_the_interface_before_relaxing": "5 W", "strain_in_the_plane": "+0.3% and +0.3%"}, "shortest_distance_across": "1.99 Å, from the electrode's W to the film's O"}, "definitions": "The permittivity is along the film's normal. For a film of thickness t, 1/C per area is t/(ε ε₀) plus this one interface's inverse capacitance, and a capacitor's other interface adds its own. t counts from where the film would begin if all its atoms had the density of its middle, and each Å by which that plane is moved into the film adds 11.29/ε m²/F. A negative value only means that the film acts thinner than t. The added oxide thickness is the same quantity in Å of SiO₂. The electrode's imperfect screening is included. A small part of that, the Fermi level's rise within its bands, was worked out from its levels outside the program. Here t counts from 1.34 Å above the electrode's highest atom. Our DFT code's own output counts t from the input's dielectric_boundary, midway between the two sides, and lacks that small part, so it prints another value.", "with_relaxed_ions": {"method": "r²SCAN+rVV10, on 4×4 k-points with 0.15 eV of Gaussian smearing. A charged sheet over the film draws in 3×10¹² electrons per cm², and the values come from a straight line through the potential's change in the film. The ions relax in its field, at 0 K, with the film free along its normal and in shear but clamped in its plane. Constant forces cancel those that the first relaxation left.", "program": "Our DFT code (PAW, 500 eV)", "known_error": "The permittivity was a median of 4% from measurements at room temperature, on 39 crystals, but four of the five measured above 30 came out 18 to 110% too high. The inverse capacitance failed its check, and in trials on about 40 stacks a thicker film, a tighter relaxation or an electrode's finer k-mesh moved it by up to 0.8 m²/F, but for one that then fell into another structure.", "errors_from_the_lines_bend_and_any_leak_alone": {"permittivity": 0.06, "inverse_capacitance_m2_per_F": 0.04}, "static_permittivity": 15.7, "inverse_interface_capacitance_m2_per_F": -0.1, "added_oxide_thickness_A": 0.0}, "with_frozen_ions": {"method": "r²SCAN+rVV10, on 4×4 k-points with 0.15 eV of Gaussian smearing. A charged sheet over the film draws in 3×10¹² electrons per cm², and the values come from a straight line through the potential's change in the film. The ions are frozen.", "program": "Our DFT code (PAW, 500 eV)", "known_error": "The permittivity was 5% too high on average, against 36 measured crystals. This inverse capacitance wasn't compared with measurements. A k-mesh twice as fine moved it by up to 0.3 m²/F on ten electrodes. VASP repeated it within 0.5 on five of the six stacks that had a value in both codes.", "errors_from_the_lines_bend_and_any_leak_alone": {"permittivity": 0.004, "inverse_capacitance_m2_per_F": 0.03}, "electronic_permittivity": 4.56, "inverse_interface_capacitance_m2_per_F": -1.5, "added_oxide_thickness_A": -0.5}, "bulk_crystal": {"method": "The dielectric response of the film's bulk crystal in r²SCAN+rVV10, along the film's normal, at 0 K and in a fixed cell", "program": "our DFT code", "known_error": "Against measurements, the electronic value was 5% too high on average (41 crystals). The static one was a median of 5% off (43), but up to 60% too high where a mode is soft, and over three times too high in rutile.", "pressure_at_this_lattice_GPa": -0.3, "static_permittivity": 15.7, "electronic_permittivity": 4.56}, "structure": {"about": "As relaxed above. The first 120 atoms are the film's.", "cell_in_the_plane_A": [[5.009, 5.009], [-5.009, 5.009]], "symbols": "O O Zr Zr O O O O Zr Ge O O O O Zr Zr O O O O Zr Ge O O O O Zr Zr O O O O Zr Ge O O O O Zr Zr O O O O Zr Ge O O O O Zr Zr O O O O Zr Ge O O O O Zr Zr O O O O Zr Ge O O O O Zr Zr O O O O Zr Ge O O O O Zr Zr O O O O Zr Ge O O O O Zr Zr O O O O Zr Ge O O O O Zr Zr O O O O Zr Ge O O W W W W W W W W W W W W W W W W W W W W W W W W W W W W W W W W W W W", "positions_A": "3.68 2.79 42.49; 1.87 0.09 42.49; 2.60 4.23 41.56; -0.01 6.63 41.56; 1.28 2.97 40.68; -0.74 4.92 40.68; 3.89 2.47 39.79; -3.34 5.42 39.79; 0.27 -1.06 38.94; 2.78 1.44 38.88; -1.16 5.35 37.99; 1.71 2.54 37.99; 1.26 -0.09 37.24; 4.29 2.96 37.24; 0.27 1.43 36.30; -2.22 3.94 36.30; -1.24 5.46 35.36; 1.80 2.41 35.36; 1.35 0.00 34.62; 4.22 2.87 34.62; 2.79 1.43 33.69; 0.28 -1.07 33.68; 1.35 2.87 32.75; -0.79 5.00 32.75; 3.77 2.41 32.02; 1.80 0.45 32.02; -2.22 3.94 31.07; 0.28 1.43 31.07; 1.28 2.94 30.12; -0.69 4.91 30.12; 3.87 2.49 29.39; 1.73 0.35 29.39; 0.30 -1.08 28.46; 2.80 1.42 28.46; -1.14 5.36 27.52; 1.73 2.49 27.53; 1.29 -0.10 26.80; 4.33 2.94 26.79; 0.30 1.41 25.85; -2.21 3.92 25.84; -1.20 5.43 24.89; 1.82 2.39 24.90; 1.39 -0.04 24.19; 4.24 2.86 24.15; 2.82 1.41 23.23; 0.31 -1.09 23.24; 1.35 2.81 22.31; -0.73 5.00 22.28; -1.26 7.41 21.52; 1.84 0.37 21.62; -2.22 3.89 20.53; 0.33 1.37 20.70; 1.09 2.99 19.71; -0.82 5.07 19.62; 3.62 2.65 18.81; 1.62 0.43 19.05; 0.17 -1.05 18.12; -2.45 6.50 18.00; -1.23 5.68 16.94; 1.43 2.58 17.13; -0.88 2.34 42.49; 1.43 5.55 42.49; -2.06 3.66 41.56; 0.56 1.26 41.56; -3.76 2.94 40.68; -0.70 -0.06 40.68; -1.20 2.55 39.79; 1.75 5.34 39.79; 0.27 3.94 38.94; -2.23 1.44 38.88; -1.14 0.37 37.99; 1.68 7.52 37.99; 1.25 4.93 37.24; -0.71 2.95 37.24; 0.28 6.46 36.30; 2.77 3.94 36.30; -1.25 0.45 35.36; -3.20 2.42 35.36; 1.35 5.00 34.61; -0.79 2.87 34.61; -2.22 1.43 33.69; 0.28 3.94 33.68; -3.66 2.87 32.75; -0.79 0.00 32.76; -1.24 2.41 32.02; 1.80 5.46 32.02; 2.79 3.94 31.07; 0.28 6.44 31.07; 1.28 7.95 30.12; 4.32 4.91 30.13; -1.14 2.49 29.39; 1.73 5.36 29.39; 0.30 3.93 28.46; -2.21 1.42 28.46; 3.87 5.36 27.53; 1.74 7.50 27.53; 1.28 4.91 26.79; -0.68 2.94 26.78; 0.30 6.43 25.85; 2.80 3.92 25.84; -1.22 0.44 24.91; -3.19 2.39 24.90; 1.39 4.97 24.16; -0.78 2.85 24.14; -2.20 1.41 23.23; 0.31 3.92 23.23; -3.68 2.81 22.30; 4.28 5.03 22.35; -1.27 2.40 21.49; 1.82 5.42 21.58; 2.72 3.91 20.55; 0.31 6.41 20.67; 1.19 7.93 19.66; -0.76 -0.04 19.75; -1.39 2.73 18.65; 1.73 5.34 18.86; 0.17 4.05 18.03; 2.68 6.46 17.66; 4.18 5.44 17.18; -3.47 4.48 16.68; 2.04 6.13 6.00; 0.03 5.13 7.39; 2.03 6.13 9.01; 0.03 5.13 10.56; 2.04 6.13 12.13; 0.06 5.11 13.70; -0.79 6.93 15.27; 0.03 0.12 6.00; 3.03 4.13 7.39; 0.03 0.12 9.01; 3.03 4.13 10.57; 0.02 0.13 12.14; 3.03 4.12 13.77; 1.92 6.38 15.20; 1.04 3.13 6.00; -0.97 2.13 7.39; 1.03 3.13 9.01; -0.97 2.13 10.57; 1.03 3.12 12.12; -0.97 2.15 13.77; -2.00 4.21 15.36; -0.97 7.13 6.00; -2.98 6.13 7.39; -0.97 7.13 9.01; -2.98 6.13 10.57; -0.98 7.14 12.14; -2.98 6.13 13.73; 1.01 3.14 15.21; -1.97 4.13 6.00; 1.03 8.14 7.39; -1.98 4.13 9.01; 1.03 8.14 10.56; -1.97 4.14 12.15; 1.01 8.16 13.67; -0.02 0.02 15.27"}, "notes_on_the_results": {"warnings": ["At the interface, 1 O of the film's atoms lost at least half of their bonds within it."]}, "run_times": ["structure search with the learned potential PET-MAD and D3 (155 atoms): 548 s on 16 vCPUs (AMD EPYC).", "r²SCAN+rVV10 relaxation of the stack in our DFT code (155 atoms): 1,628 s on 32 vCPUs (AMD EPYC).", "r²SCAN+rVV10 gating of the stack with frozen ions in our DFT code (155 atoms): 560 s on 32 vCPUs (AMD EPYC).", "r²SCAN+rVV10 gating of the stack with relaxed ions in our DFT code (155 atoms): 2,169 s on 60 vCPUs (AMD EPYC).", "r²SCAN+rVV10 dielectric response of the bulk crystal in our DFT code (12 atoms): 71 s on 16 vCPUs (AMD EPYC)."]}